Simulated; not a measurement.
{"material": "amorphous Ge₄₄S₅₆", "nominal_atomic_percent": {"Ge": 44.0, "S": 56.0}, "how_its_cells_were_made": "A learned potential (a NEP) cooled 6 melts of about 100 atoms (starting temperature 1200 K) at 0.7 K/ps, under 0.3 GPa, and another, PET-MAD, annealed them. VASP, in r²SCAN+rVV10 without spin, then relaxed each glass's atoms and volume at 0 K. The melts were cooled under a load, which was chosen to bring six trial glasses near their measured densities. So fast a quench leaves more disorder than a real glass has, and the composition may really crystallise or unmix.", "cell": "Number 4 of 6. One cell's values scatter about the glass's.", "atoms_in_the_cell": {"Ge": 44, "S": 56}, "structure": {"method": "A learned potential's quench, last relaxed in r²SCAN+rVV10 by our DFT code.", "cubic_cell_side_angstrom": 13.472, "positions_angstrom": {"Ge": [[11.34, 0.36, 1.35], [7.47, 0.57, 2.77], [1.35, 10.85, 5.82], [2.93, 4.55, 9.17], [0.25, 1.55, 3.54], [0.19, 11.63, 9.05], [10.53, 0.03, 3.96], [13.09, 7.85, 8.5], [6.7, 8.78, 8.16], [7.27, 0.28, 6.64], [12.86, 9.54, 2.49], [11.16, 3.29, 5.83], [5.53, 3.15, 6.07], [9.35, 6.5, 9.35], [7.4, 10.91, 4.21], [0.46, 3.33, 1.0], [6.18, 11.26, 11.75], [2.64, 10.37, 2.53], [6.71, 12.93, 10.02], [1.59, 0.73, 11.59], [10.06, 7.47, 11.81], [3.72, 2.23, 8.79], [2.18, 9.84, 11.27], [12.58, 11.81, 12.33], [5.47, 1.59, 10.4], [10.72, 8.39, 5.28], [9.17, 12.86, 12.35], [8.5, 6.41, 3.59], [5.01, 3.48, 12.74], [5.82, 7.67, 11.02], [11.89, 4.34, 9.04], [8.92, 10.97, 6.29], [4.1, 10.33, 12.81], [4.13, 9.11, 5.49], [1.87, 4.66, 11.42], [7.24, 8.66, 0.53], [8.87, 4.46, 0.03], [11.66, 6.09, 1.02], [0.69, 2.35, 6.89], [9.96, 6.65, 6.88], [4.97, 4.7, 2.69], [0.6, 8.5, 6.19], [1.7, 7.75, 9.96], [2.84, 4.91, 5.58]], "S": [[1.7, 1.48, 9.34], [11.09, 10.49, 5.78], [3.39, 10.75, 6.74], [4.83, 8.41, 0.16], [8.01, 6.62, 12.8], [9.13, 1.83, 3.71], [13.39, 3.5, 4.83], [8.68, 9.78, 8.26], [7.06, 6.69, 8.97], [0.27, 5.48, 1.57], [10.51, 11.1, 12.76], [5.9, 2.93, 3.94], [2.53, 7.47, 5.42], [4.57, 9.67, 3.39], [3.38, 11.76, 0.92], [12.68, 13.13, 10.47], [11.08, 5.29, 12.49], [11.48, 8.24, 1.02], [6.35, 3.59, 10.94], [0.47, 2.99, 12.2], [7.53, 9.43, 11.66], [9.03, 12.0, 2.91], [0.75, 6.56, 11.66], [2.29, 11.55, 9.82], [7.24, 12.43, 13.38], [9.95, 5.07, 2.28], [3.45, 5.02, 13.0], [8.48, 5.48, 5.6], [12.75, 7.82, 4.38], [6.03, 12.43, 7.98], [0.31, 12.49, 6.98], [12.28, 9.94, 9.15], [11.83, 5.41, 6.78], [5.07, 9.48, 9.46], [9.55, 4.26, 9.32], [13.36, 13.12, 0.46], [12.07, 2.52, 1.93], [3.78, 1.82, 6.59], [4.18, 1.41, 12.3], [6.28, 3.55, 1.03], [7.27, 2.42, 7.29], [11.99, 2.23, 7.88], [10.15, 1.23, 13.04], [9.4, 13.15, 6.78], [4.91, 5.17, 6.67], [2.05, 2.37, 2.1], [6.17, 8.44, 6.01], [9.26, 8.49, 3.6], [6.27, 13.08, 4.78], [3.59, 6.69, 9.23], [8.91, 13.2, 10.16], [1.46, 11.82, 3.79], [6.5, 6.59, 2.77], [1.47, 8.63, 1.92], [0.22, 9.89, 12.41], [1.37, 4.68, 7.56]]}}, "density": {"method": "The volume that VASP's r²SCAN+rVV10 gave after the learned potential's quench.", "known_error": "It was about 4% under the measured density in 32 chalcogenide glasses and films.", "g_per_cm3": 3.39}, "thermal_conductivity": {"method": "Calculated by the harmonic theory of Allen and Feldman, in r²SCAN+rVV10 without spin, by our plane-wave PAW DFT code. That relaxed the cell's atoms again at its volume, to 0.003 eV/Å, and found its force constants by perturbation theory, at 300 eV and Γ. They were interpolated to 4×4×4 wavevectors, with the long-ranged forces of the Born charges. A mode's diffusivity sums its couplings to the others by the heat flux, and we gave that sum's delta function a Gaussian's standard deviation of 0.58 meV, which is four spacings of the lower half of the modes. The modes have Bose–Einstein statistics, and the structure is frozen at every temperature. Anharmonicity, the long free paths of sound waves, any electrons' heat and a film's interfaces are left out.", "known_error": "It usually reads low, and it failed its check on changes. For about 35 chalcogenide glasses and films at room temperature, it gave a median of about 0.75 of the measured value, and 0.6 to 1.15 for eight in ten. Most bulk selenides read about 0.7, as did Ge₂Sb₂Te₅, the best-measured film, while one laboratory's films and two Te-rich glasses mostly read high. It followed the changes among bulk Ge–Ga–Se glasses, but among like tellurides it did worse than assuming none. Other temperatures are unchecked, and many such glasses soften or crystallise below 600 K.", "at_300_k_w_per_m_k": 0.245, "along_x_y_and_z_at_300_k_w_per_m_k": [0.241, 0.199, 0.295], "by_temperature_w_per_m_k": {"100 K": 0.195, "150 K": 0.221, "200 K": 0.234, "250 K": 0.241, "300 K": 0.245, "400 K": 0.25, "500 K": 0.252, "600 K": 0.254}}, "dielectric_response": {"method": "Perturbation theory in r²SCAN+rVV10 by our DFT code, on one shifted k-point, with the ions' part from the harmonic modes at Γ. One soft mode can dominate that part in a cell.", "known_error": "These weren't checked against measurements, and defect levels in a quenched cell's gap can inflate them. In 99 chalcogenide cells the electronic constant was a median 6% above that of a method in VASP, and the static one 9%.", "electronic_dielectric_constant": 7.06, "static_dielectric_constant": 13.3, "mean_born_charges_e": {"Ge": 2.27, "S": -1.79}}, "run_times": ["r²SCAN+rVV10 relaxation, perturbation theory with a field and Allen–Feldman sums in our DFT code (100 atoms): 541 s on 16 vCPUs (AMD EPYC)."]}